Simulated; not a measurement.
{"material": "amorphous Si₇₅B₁₆Zr₉ oxynitride with 25% N", "family": "silicate glasses and oxynitrides", "design": {"base": "Si", "second": "B", "second_percent": 16, "third": "Zr", "third_percent": 9, "fourth": null, "fourth_percent": 0, "nitrogen": 25}, "nominal_atomic_percent": {"B": 5.91, "N": 15.76, "O": 47.29, "Si": 27.71, "Zr": 3.33}, "method": "One cell of this glass, which learned potentials quenched from the melt and DFT then relaxed. One cell's values scatter about the glass's. Springs kept the hot anions from pairing. So fast a quench leaves more disorder than a real glass has, and the composition may really crystallise or unmix. VASP then calculated the cells in r²SCAN+rVV10 at one k-point, without spin. A cell counts as relaxed if no force is over 0.15 eV/Å. A learned potential proposes how the ions follow a strain or a field, and directions in which it slides are pinned. That can leave one cell's modulus a fifth too high. The moduli are Voigt's averages, an upper bound. Neighbours are counted within 1.32 times the cation's usual distance to its three nearest anions, and their means are over the cations. The mean bond length averages each kind of bond's median. The formation energy is from the elements' crystals and molecules, whose runs had their own cutoff and k-meshes, with no correction. The electrons' responses are plain r²SCAN's. The spectrum is of independent electrons on a finer mesh, with the empty bands raised by HSE06's shift. Tauc's line is fitted where α is 30,000 to 200,000 per cm, and no gap is given where it ends well below the cells' lowest transitions. The index is at 633 nm, from ε∞ in a finite field, with that spectrum's dispersion.", "check_against_measurements": {"summary": "Against measurements on dense films and bulk glasses of oxides and oxynitrides, this method's mean error, and its root-mean-square error in a change, were: density 1% low and 5% (45 cases); Young's modulus 18% low and 21% (29 cases); index 1% high and 3% (34 cases); dielectric constant κ 3% low and 37% (76 cases); Tauc gap 13% low and 23% (31 cases, and 1 with no value). Over amorphous materials of all sorts, they were 1% high and 2% for 50 bond lengths, and 1% high and 13% for 53 coordination numbers. No formation energy or thermal conductivity was compared.", "properties": {"density": {"bar": "met", "least_change_taken_as_resolved": "12%"}, "Young's modulus": {"bar": "missed, with an error in a change of 21% (23% among films), against a bar of 11% and 64% for predicting no change", "least_change_taken_as_resolved": "26%"}, "refractive index": {"bar": "missed, with an error in a change of 4.1% among films, against a bar of 3.5% and 19% for predicting no change", "least_change_taken_as_resolved": "7%"}, "dielectric constant κ": {"bar": "missed, with an error in a change of 37% (45% among films), against a bar of 15% and 90% for predicting no change", "least_change_taken_as_resolved": "45%"}, "Tauc gap": {"bar": "missed, with an error in a change of 23%, against a bar of 9% and 39% for predicting no change", "least_change_taken_as_resolved": "26%"}, "mean bond length": {"bar": "missed, with an error in a change of 2.7% among films, against a bar of 2% and 22% for predicting no change", "least_change_taken_as_resolved": "4%"}, "mean coordination number": {"bar": "missed, with an error in a change of 13% (15% among films), against a bar of 10% and 69% for predicting no change", "least_change_taken_as_resolved": "17%"}}}, "caution": "Some of these results are doubtful; see the notes after them.", "atoms_in_the_cell": {"B": 6, "N": 16, "O": 47, "Si": 28, "Zr": 3}, "density_g_per_cm3": 2.638, "youngs_modulus_gpa": 104.882, "mean_coordination": 3.892, "mean_bond_length_angstrom": 1.684, "formation_energy_ev_per_atom": -2.402, "static_dielectric_constant": 5.479, "refractive_index": 1.657, "tauc_gap_ev": 4.636, "bulk_modulus_gpa": 70.25, "shear_modulus_gpa": 41.914, "electronic_dielectric_constant": 2.696, "hse06_gap_between_levels_at_gamma_ev": 4.88, "failures": [], "structure_from_the_learned_potential": {"cubic_cell_side_angstrom": 10.988, "positions_angstrom": {"B": [[0.49, 9.118, 4.193], [6.168, 9.224, 1.748], [7.976, 9.299, 3.088], [2.402, 6.006, 7.765], [0.822, 4.263, 6.82], [1.57, 1.158, 4.172]], "N": [[6.507, 2.719, 10.934], [3.74, 6.565, 7.482], [7.954, 8.313, 4.083], [8.486, 0.895, 0.672], [2.371, 1.117, 5.239], [9.063, 3.887, 4.573], [8.279, 2.143, 8.962], [4.716, 0.483, 9.751], [8.15, 8.144, 6.478], [6.729, 10.018, 2.804], [5.045, 1.001, 4.368], [5.453, 2.596, 8.651], [2.219, 6.73, 0.349], [8.257, 7.1, 9.253], [4.348, 8.599, 9.491], [1.558, 9.255, 3.469]], "O": [[6.474, 7.828, 1.708], [2.003, 4.945, 6.968], [6.444, 3.638, 4.446], [5.633, 5.541, 2.665], [5.51, 7.617, 5.412], [1.762, 1.06, 0.035], [3.728, 9.736, 4.975], [0.825, 2.918, 6.63], [2.941, 7.32, 4.984], [1.579, 6.44, 8.748], [3.368, 0.916, 2.299], [10.601, 4.87, 6.821], [1.447, 3.574, 0.575], [0.841, 10.919, 7.659], [10.898, 10.429, 0.993], [6.683, 0.368, 7.666], [5.423, 6.393, 10.053], [8.222, 5.804, 2.896], [7.726, 1.257, 4.189], [6.503, 10.133, 5.4], [8.757, 9.268, 10.872], [3.072, 9.672, 0.408], [8.058, 3.199, 2.181], [7.402, 5.743, 0.581], [5.992, 1.543, 2.098], [10.867, 7.801, 10.293], [7.239, 4.712, 9.157], [9.857, 9.186, 8.449], [0.802, 1.115, 3.187], [9.871, 6.46, 4.996], [7.735, 2.472, 6.443], [6.181, 7.08, 7.776], [4.498, 5.23, 5.068], [10.9, 5.342, 10.541], [9.292, 0.378, 7.129], [2.222, 2.589, 9.032], [10.359, 4.419, 2.039], [10.243, 0.549, 9.592], [4.08, 0.649, 7.022], [9.994, 2.949, 10.84], [3.886, 8.217, 2.653], [9.101, 9.643, 2.444], [8.152, 5.537, 6.763], [4.248, 3.348, 3.134], [5.533, 9.73, 0.673], [3.81, 2.789, 0.106], [10.478, 8.987, 4.989]], "Si": [[7.315, 2.049, 1.287], [5.025, 2.12, 10.306], [7.742, 2.772, 4.857], [10.33, 10.698, 8.202], [9.432, 8.292, 9.755], [4.203, 6.658, 5.787], [7.078, 6.057, 10.04], [9.213, 7.915, 5.144], [8.031, 1.298, 7.508], [2.261, 2.521, 10.66], [6.496, 0.156, 4.096], [4.566, 1.768, 2.895], [5.2, 4.463, 3.836], [7.781, 6.921, 7.587], [9.267, 1.639, 10.269], [9.309, 10.358, 0.983], [6.957, 3.149, 9.33], [8.982, 4.35, 2.884], [6.939, 6.287, 2.036], [4.411, 9.949, 10.443], [3.863, 0.304, 5.341], [10.912, 4.084, 0.54], [9.39, 5.101, 5.788], [4.826, 7.245, 8.677], [5.269, 0.953, 8.171], [3.074, 8.596, 3.977], [6.833, 8.549, 5.397], [0.954, 6.579, 10.265]], "Zr": [[3.824, 7.601, 0.673], [1.93, 1.532, 7.38], [1.751, 10.836, 1.548]]}}, "structure_relaxed_by_dft": {"cubic_cell_side_angstrom": 10.976, "positions_angstrom": {"B": [[0.486, 9.107, 4.182], [6.15, 9.221, 1.747], [7.971, 9.282, 3.089], [2.386, 6.002, 7.756], [0.813, 4.236, 6.824], [1.563, 1.179, 4.178]], "N": [[6.513, 2.73, 10.906], [3.724, 6.563, 7.473], [7.946, 8.289, 4.075], [8.473, 0.901, 0.666], [2.385, 1.143, 5.236], [9.048, 3.882, 4.564], [8.288, 2.153, 8.939], [4.7, 0.487, 9.731], [8.146, 8.129, 6.476], [6.729, 10.008, 2.792], [5.047, 1.002, 4.354], [5.457, 2.59, 8.628], [2.233, 6.712, 0.354], [8.246, 7.1, 9.25], [4.331, 8.603, 9.463], [1.556, 9.245, 3.452]], "O": [[6.458, 7.819, 1.703], [1.987, 4.938, 6.961], [6.43, 3.628, 4.453], [5.636, 5.536, 2.682], [5.498, 7.613, 5.412], [1.771, 1.059, 0.019], [3.714, 9.726, 4.979], [0.823, 2.888, 6.635], [2.931, 7.307, 4.973], [1.564, 6.446, 8.737], [3.357, 0.91, 2.302], [10.572, 4.834, 6.83], [1.451, 3.569, 0.593], [0.862, 10.892, 7.652], [10.883, 10.433, 0.981], [6.69, 0.351, 7.671], [5.405, 6.398, 10.049], [8.225, 5.81, 2.891], [7.729, 1.258, 4.166], [6.506, 10.119, 5.388], [8.738, 9.258, 10.871], [3.05, 9.657, 0.404], [8.038, 3.21, 2.175], [7.383, 5.736, 0.585], [5.974, 1.549, 2.074], [10.852, 7.792, 10.311], [7.22, 4.723, 9.141], [9.859, 9.164, 8.445], [0.797, 1.108, 3.189], [9.875, 6.445, 5.005], [7.719, 2.456, 6.432], [6.17, 7.058, 7.773], [4.487, 5.215, 5.076], [10.898, 5.333, 10.523], [9.295, 0.365, 7.116], [2.22, 2.629, 9.023], [10.353, 4.426, 2.041], [10.233, 0.545, 9.577], [4.093, 0.628, 7.002], [9.985, 2.948, 10.837], [3.897, 8.22, 2.653], [9.097, 9.644, 2.453], [8.13, 5.524, 6.755], [4.232, 3.348, 3.129], [5.505, 9.714, 0.671], [3.818, 2.788, 0.11], [10.464, 8.974, 4.986]], "Si": [[7.304, 2.058, 1.276], [5.029, 2.124, 10.288], [7.737, 2.764, 4.849], [10.334, 10.676, 8.191], [9.423, 8.284, 9.757], [4.193, 6.65, 5.783], [7.064, 6.061, 10.033], [9.205, 7.897, 5.14], [8.034, 1.287, 7.499], [2.265, 2.528, 10.648], [6.496, 0.155, 4.083], [4.559, 1.768, 2.886], [5.189, 4.453, 3.841], [7.771, 6.909, 7.583], [9.262, 1.641, 10.254], [9.291, 10.356, 0.988], [6.959, 3.155, 9.299], [8.973, 4.348, 2.881], [6.933, 6.289, 2.041], [4.39, 9.943, 10.429], [3.858, 0.31, 5.324], [10.905, 4.084, 0.543], [9.375, 5.086, 5.79], [4.812, 7.245, 8.662], [5.27, 0.946, 8.154], [3.066, 8.59, 3.972], [6.83, 8.533, 5.395], [0.96, 6.577, 10.26]], "Zr": [[3.84, 7.584, 0.675], [1.956, 1.521, 7.387], [1.746, 10.823, 1.54]]}}, "notes_on_the_results": {"known_limit": "Over the 6 cells of amorphous Si₇₅B₁₆Zr₉ oxynitride with 25% N, 3 of the 36 B atoms have only two neighbours. The learned potential's fast quench often leaves such atoms, so boron's coordination here, and the properties that depend on it, needn't be a real glass's."}, "run_times": ["melt and quench on the learned potential PET-MAD-S 1.6 (with VASP's single points, to correct its pressure), 6 runs (100 to 103 atoms): 4,434 to 6,835 s each on 4 vCPUs (AMD EPYC).", "r²SCAN+rVV10 relaxation in VASP, 6 runs (100 to 103 atoms): 289 to 398 s each on 16 vCPUs (AMD EPYC).", "r²SCAN response to a field in VASP, 4 runs (100 to 103 atoms): 878 to 1,930 s each on 16 vCPUs (AMD EPYC, Intel Xeon).", "r²SCAN+rVV10 force constants in VASP, 4 runs (100 to 103 atoms): 470 to 841 s each on 16 vCPUs (AMD EPYC, Intel Xeon).", "r²SCAN+rVV10 elastic constants in VASP, 5 runs (100 to 103 atoms): 698 to 1,059 s each on 16 vCPUs (AMD EPYC, Intel Xeon).", "HSE06 levels in VASP, 4 runs (100 to 103 atoms): 146 to 189 s each on 16 vCPUs (AMD EPYC, Intel Xeon).", "r²SCAN optical spectrum in VASP, 4 runs (100 to 103 atoms): 426 to 662 s each on 16 vCPUs (AMD EPYC, Intel Xeon).", "r²SCAN response to a field in VASP (again, by damped steps, as the Born charges had missed their sum rule) (100 atoms): 1,940 s on 16 vCPUs (AMD EPYC).", "r²SCAN+rVV10 elastic constants in VASP, with no result: 684 s on 16 vCPUs (Intel Xeon)."]}